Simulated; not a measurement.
{"molecule": "Mo(NtBu)2Me", "what": "The cross section and rate for the ionisation of bis(tert-butylimido)(methyl)molybdenum by electrons, with its polarisability, in the gas", "formula": "C9H21MoN2", "ligands": {"NtBu": "tert-butylimido", "Me": "methyl"}, "about": "Each species is calculated as one molecule in vacuum, in its lowest form found. Molecules are chosen to fill series, and some have never been made.", "series": ["The ions of Mo(NtBu)2X, in the gas", "The ions of Mo(NtBu)ₙMe, in the gas", "The ions of Mo(NtBu)2Meₙ, in the gas"], "method": {"structure": "The lowest form found of the neutral, a doublet, from starts that the learned potential OrbMol-v2 proposed. It was relaxed in ωB97X-D3(BJ), in PySCF.", "cross_section": "The binary-encounter-Bethe (BEB) model of Kim and Rudd (Phys. Rev. A 50, 3954), a formula with no fitted constant, on the binding and kinetic energies of Hartree–Fock orbitals from PySCF 2.15.1. Those are in def2-TZVP. The level with the largest share (52%) of the orbital that ωB97X-D3(BJ)'s ion lacks is moved to ωB97M-V's vertical ionisation energy, as is any that lies above that, and the others keep Hartree–Fock's energies, which are often too deep. The rates depend strongly on those levels, so they're rougher than the peak. It's the total over all the ions that a collision gives, but leaves out excitation followed by autoionisation. Orbitals of like energies are listed together. Atoms beyond Ne have that basis uncontracted, and SBKJC core potentials, after Huo and Kim (Chem. Phys. Lett. 319, 576). Ionisation from those cores is left out.", "on_G₀W₀'s_levels": "The same sum, on ωB97X-D3(BJ)'s orbitals in that basis, with their binding energies from PySCF's G₀W₀ (density-fitted, by analytic continuation), and with no level moved. Each estimates a band of the photoelectron spectrum, without spin–orbit coupling, though beyond about 20 eV a real band often breaks up into satellites. Levels that DFT puts deeper than 40 eV only keep DFT's energies, and are marked so. A level's make-up is Löwdin's, in the free atoms' orbitals. Each spin has levels of its own, which only roughly stand for the ion's multiplets.", "dipole_and_polarisability": "ωB97M-V without its VV10 term, in PySCF, with all electrons in x2c-TZVPPall and diffuse functions. The polarisability is the electronic part alone, from the dipole in small static fields."}, "checks_against_measurements": ["On 1 measured peak cross section of a transition metal's compound, BEB on Hartree–Fock's levels is off by 0.30 Å² (2.0%), but that is too few to judge. BEB on G₀W₀'s levels is off by 9.7%.", "The rates, and the cross sections away from the peak, aren't checked.", "On 23 measured first photoelectron bands of transition metals' compounds (mostly closed shells), G₀W₀ is off by a mean of 0.25 eV (2.6%) and at most 0.7 eV, which passes the limit of 5% that was set beforehand. Their deeper levels aren't checked.", "On 16 measured polarisabilities (of hydrides, halides, three metallocenes and OsO4), ωB97M-V is off by a mean of 0.31 Å³ (3.6%), which passes the limit of 6% that was set beforehand, as do its trends. It had no case like this one, so this counts as unchecked."], "vertical_ionisation_energy_eV": {"ωB97M-V": 6.94, "PBE0-D3(BJ)": 6.81, "r²SCAN-D4": 6.74, "B2GP-PLYP-D3(BJ)": 6.49}, "Hartree–Fock_orbitals_[binding_eV,kinetic_eV,electrons]": [[7.8, 36.6, 1, "moved to the ionisation energy"], [8.9, 42.5, 1], [9.8, 38.4, 1], [10.3, 37.0, 1], [10.8, 44.7, 2], [11.0, 42.9, 1], [11.4, 39.8, 1], [11.5, 43.5, 2], [11.6, 39.7, 1], [12.7, 34.8, 1], [13.1, 34.1, 4], [13.4, 34.0, 3], [13.7, 39.0, 2], [13.9, 29.1, 4], [14.0, 35.8, 2], [14.3, 25.8, 4], [14.8, 27.1, 6], [15.1, 27.5, 2], [16.3, 27.5, 4], [16.6, 27.7, 4], [16.9, 33.2, 2], [17.2, 31.2, 2], [19.8, 42.7, 3], [20.2, 41.5, 1], [24.2, 33.2, 2], [25.4, 34.8, 8], [25.9, 47.6, 2], [27.2, 47.2, 2], [31.0, 40.5, 2], [32.0, 46.1, 2], [48.3, 51.3, 1], [50.1, 49.4, 2], [53.1, 49.5, 3], [81.1, 33.0, 1], [83.9, 32.7, 1], [305.4, 435.9, 18], [423.1, 602.0, 4]], "BEB_cross_section_Å²": {"8 eV": 0.153, "10 eV": 0.534, "12 eV": 1.38, "15 eV": 3.94, "20 eV": 11.0, "30 eV": 21.4, "50 eV": 30.2, "70 eV": 32.2, "100 eV": 31.5, "200 eV": 25.2, "500 eV": 14.8, "1000 eV": 8.99}, "its_peak": {"eV": 76, "Å²": 32.3}, "BEB_rate_coefficient_for_Maxwellian_electrons_m³_per_s": {"kT = 2 eV": {"value": 9.4e-16, "with_the_methods'_highest_and_lowest_ionisation_energies": [9.4e-16, 1.1e-15]}, "kT = 3 eV": {"value": 6.5e-15, "with_the_methods'_highest_and_lowest_ionisation_energies": [6.5e-15, 7e-15]}, "kT = 5 eV": {"value": 4.1e-14, "with_the_methods'_highest_and_lowest_ionisation_energies": [4.1e-14, 4.2e-14]}, "kT = 10 eV": {"value": 2.1e-13, "with_the_methods'_highest_and_lowest_ionisation_energies": [2.1e-13, 2.2e-13]}}, "on_G₀W₀'s_levels": {"G₀W₀_levels_[binding_eV,kinetic_eV,electrons,make-up]": [[7.1, 41.0, 1, "43% Mo 4d, 29% N 2p"], [8.7, 40.3, 1, "53% N 2p, 32% C 2p"], [8.7, 45.9, 2, "66% N 2p"], [8.9, 38.9, 1, "33% C 2p, 32% N 2p"], [9.7, 45.0, 2, "44% N 2p, 28% Mo 4d"], [9.9, 43.8, 1, "39% N 2p, 32% Mo 4d"], [10.1, 43.5, 1, "35% N 2p, 34% Mo 4d"], [10.3, 38.1, 2, "48% C 2p, 31% Mo 4d"], [11.8, 35.9, 2, "64% C 2p, 26% H 1s"], [12.2, 34.1, 6, "60% C 2p, 27% H 1s"], [12.4, 40.7, 2, "42% C 2p, 24% H 1s"], [12.7, 37.8, 2, "43% C 2p, 25% H 1s"], [13.0, 29.4, 4, "57% C 2p, 41% H 1s"], [13.5, 26.3, 4, "58% C 2p, 36% H 1s"], [13.8, 27.5, 8, "56% C 2p, 34% H 1s"], [15.0, 28.3, 6, "65% C 2p, 24% H 1s"], [15.2, 27.8, 2, "63% C 2p, 24% H 1s"], [15.4, 33.0, 4, "49% C 2p"], [17.5, 43.2, 4, "28% C 2p, 21% H 1s"], [21.2, 34.1, 2, "52% C 2s, 41% H 1s"], [22.2, 35.6, 8, "47% C 2s, 32% H 1s"], [22.6, 48.5, 4, "33% N 2s, 24% C 2s"], [26.4, 43.0, 4, "47% C 2s, 23% N 2s"], [45.2, 50.3, 2, "98% Mo 4p", "DFT's"], [46.1, 49.6, 4, "95% Mo 4p", "DFT's"], [72.9, 33.1, 2, "94% Mo 4s", "DFT's"], [279.5, 435.5, 18, "99% C 1s", "DFT's"], [391.7, 601.3, 4, "100% N 1s", "DFT's"]], "BEB_cross_section_Å²": {"8 eV": 0.117, "10 eV": 0.79, "12 eV": 2.28, "15 eV": 6.38, "20 eV": 15.0, "30 eV": 26.9, "50 eV": 36.1, "70 eV": 37.8, "100 eV": 36.5, "200 eV": 28.7, "500 eV": 16.7, "1000 eV": 10.1}, "its_peak": {"eV": 72, "Å²": 37.8}, "BEB_rate_coefficient_for_Maxwellian_electrons_m³_per_s": {"kT = 2 eV": 1.4e-15, "kT = 3 eV": 9.5e-15, "kT = 5 eV": 5.6e-14, "kT = 10 eV": 2.8e-13}, "agreement": "Its first level, at 7.08 eV, is 2% above ωB97M-V's vertical ionisation energy. Its peak is 17% above that on Hartree–Fock's levels, and its rate at kT = 3 eV is 47% above theirs."}, "in_ωB97M-V": {"dipole_moment_D": 0.74, "mean_polarisability_Å³": 27.1}, "atoms_in_ωB97X-D3(BJ)_Å": "Mo 0.000 0.000 0.000; C 1.464 -1.962 2.779; C -0.037 -1.686 2.626; C -0.800 -2.983 2.327; C -0.586 -1.025 3.899; N -0.230 -0.761 1.529; H 1.863 -2.435 1.869; H 1.651 -2.634 3.632; H 2.011 -1.021 2.945; H -0.677 -3.705 3.151; H -0.431 -3.442 1.399; H -1.874 -2.774 2.203; H -1.655 -0.792 3.779; H -0.469 -1.695 4.766; H -0.049 -0.086 4.105; C 1.326 -3.331 -1.197; C 1.820 -1.945 -1.629; C 1.827 -1.837 -3.161; C 3.222 -1.671 -1.069; N 0.923 -0.928 -1.122; H 1.975 -4.121 -1.609; H 1.330 -3.415 -0.101; H 0.298 -3.500 -1.552; H 0.816 -2.008 -3.562; H 2.509 -2.583 -3.598; H 2.157 -0.834 -3.472; H 3.210 -1.712 0.031; H 3.565 -0.669 -1.370; H 3.943 -2.417 -1.441; C 0.932 1.895 0.283; H 0.334 2.505 0.984; H 0.990 2.419 -0.689; H 1.955 1.828 0.685", "run_times": ["ωB97X-D3(BJ) relaxations of a neutral species, with its vibrations, and its single points in four functionals and with spin–orbit coupling, and its ions at that structure, its Hartree–Fock orbitals and its dipole in small fields, in PySCF (33 atoms): 4,579 s on 16 vCPUs (AMD EPYC).", "ωB97X-D3(BJ) single points of a neutral and its cation, with the neutral's Hartree–Fock orbitals and G0W0 levels, in PySCF (33 atoms): 1,101 s on 16 vCPUs (Intel Xeon)."]}